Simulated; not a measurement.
{"material": "amorphous SiO₂/largely crystalline HfO₂ with an oxide layer of 50% Cs and 50% Tl", "family": "dipole layers between amorphous silica and largely crystalline hafnia", "design": {"dopant": "Tl", "codopant": "Cs", "share": 50}, "added_cations_1e14_per_cm2": {"Cs": 3.63, "Tl": 3.63}, "method": "Learned potentials made this structure. NEP89 quenched the two films, and PET-MAD relaxed them, and then, with every mass set to 25 u, melted the middle of the stack at 5000 K, held it at 3200 K for 4.5 ps, cooled it to 1400 K in 9 ps and then to 100 K, and relaxed it. r²SCAN at 500 eV (PAW, Γ point, dipole correction) then relaxed it for up to 12 steps, towards 0.12 eV/Å. Atoms tagged 0 stayed where the potentials put them, and those tagged 2 moved as one body. The undoped stacks' and crystalline oxides' values were calculated beforehand in the DFT code, with the same PAW files. A threshold shift is the vacuum step of a blank, which is the same stack with a layer of HfO₂, less this stack's.", "check_against_measurements": "This method missed its check: for six elements, differences between mean shifts were 0.32 V off, where 0.25 was allowed and predicting no change gives 0.44. That supports a large change's direction, and not its size. The other quantities are unchecked. No measured shift was compared for Cs. No measured shift was compared for Tl.", "limits": "There is no silicon channel, gate metal or fixed charge, and the layer was put at the interface by hand. The potentials have no explicit long-range electrostatics. PET-MAD's energies favour large dipoles more than r²SCAN's do, so it probably exaggerates differences between layers. The slab's free faces can set its gap. The melt's height is fixed by an assumed volume for each oxide, which the added thickness mostly repeats.", "note": "This is one small glass. Its step scatters from glass to glass by 0.6 to 1.2 V, depending on the layer, so only the mean of many is a prediction. A state's shares are as the DFT code divides it among the atoms, and another division would give other shares.", "zero_of_the_shifts": "The blank only adds HfO₂ to HfO₂, which should shift nothing, yet its vacuum step lies 0.26 ± 0.05 V from that of the stack with no layer, for an unknown cause. So the zero of these shifts is unsure by about that much, and those from the blank were mostly more negative than the measured ones.", "threshold_shift_of_all_cells_V": {"mean": -1.722, "standard_error": 0.103, "cells": 122, "mean_from_the_stack_with_no_layer": -1.457}, "r2SCAN": {"vacuum_step_hafnia_less_silica_eV": 1.458, "slab_gap_eV": 2.349, "highest_filled_state_shares": {"Si": 0.0, "O": 0.61, "Hf": 0.03, "Cs": 0.01, "Tl": 0.34}, "lowest_empty_state_shares": {"Si": 0.39, "O": 0.61, "Hf": 0.0, "Cs": 0.01, "Tl": 0.0}, "threshold_shift_V": -2.079, "largest_force_left_eV_per_angstrom": 0.156, "dopants": {"Cs": {"effective_coordination_number": 5.49, "oxygen_bond_angstrom": 3.051, "share_of_its_oxygens_on_Si": 0.7, "share_of_its_oxygens_on_Hf": 0.3}, "Tl": {"effective_coordination_number": 2.27, "oxygen_bond_angstrom": 2.424, "share_of_its_oxygens_on_Si": 0.25, "share_of_its_oxygens_on_Hf": 0.75}}, "Si_O_Si_bridges": 46, "oxygens_on_one_Si": 4, "O_O_bonds": 0}, "structure_from_the_learned_potentials": {"cell_angstrom": [10.5, 10.5, 30.0], "elements": "Si O O Si Si O O O O Si O O O Si O Si O Si O O O O Si O Si Si Si Si O O Si O O O Si Si Si Si O O O O Si O O O Si O O O O O O O O Si O O O O O O O O O Si O Si O Si O Si O O O Hf O O Hf O Hf Hf Hf O O Hf Hf O Hf O O O Hf O Hf O O O O O Hf Hf O O Hf O Hf O O O O O O Hf Hf O O Hf O O O O O Hf O Hf O O O Hf O Hf O O O Hf Hf O O Hf O O O O O Cs O Tl Tl Cs O Tl Cs O Cs Tl", "tags": "011110101110101011011100011100110011010010000101001111111101111000100001212211212121211222211211112122212211112111122122121122222212211212112121111111111111", "positions_angstrom": [[6.169, 8.598, 8.549], [0.657, 0.331, 11.66], [9.982, 3.207, 9.754], [9.927, 10.115, 10.931], [9.125, 6.737, 14.389], [3.147, 6.063, 6.79], [1.382, 3.201, 11.718], [7.966, 6.501, 6.046], [5.531, 7.798, 9.95], [8.778, 7.853, 12.328], [8.81, 5.148, 14.484], [3.481, 0.656, 8.209], [5.74, 3.702, 13.877], [1.668, 5.991, 7.48], [7.814, 7.563, 13.623], [1.436, 3.488, 6.18], [2.324, 9.709, 13.3], [1.971, 0.592, 12.585], [7.749, 8.847, 8.74], [0.639, 4.037, 14.14], [5.158, 1.284, 10.186], [1.694, 7.819, 11.478], [9.06, 3.06, 6.526], [9.16, 4.525, 7.17], [2.323, 1.757, 8.397], [0.11, 3.971, 11.067], [4.769, 4.365, 12.859], [1.887, 6.508, 10.549], [2.502, 4.258, 5.167], [5.231, 5.897, 5.39], [8.904, 7.936, 9.424], [10.034, 7.074, 13.012], [0.892, 1.212, 8.918], [1.892, 6.64, 8.959], [4.698, 7.02, 11.229], [9.486, 3.809, 13.831], [6.396, 6.218, 6.533], [2.616, 8.152, 12.844], [6.425, 4.864, 7.471], [9.197, 1.808, 7.56], [2.439, 7.176, 14.046], [5.918, 7.503, 7.389], [6.14, 3.351, 6.894], [2.119, 2.193, 6.844], [5.834, 2.175, 7.963], [2.999, 2.754, 9.498], [3.899, 4.96, 5.817], [3.447, 6.094, 10.721], [10.445, 3.09, 5.586], [4.702, 3.563, 6.144], [4.152, 8.211, 12.182], [3.171, 1.097, 11.632], [0.677, 5.448, 10.775], [9.42, 4.015, 12.161], [5.361, 5.832, 12.193], [3.912, 2.213, 10.752], [4.616, 3.439, 11.47], [9.09, 0.762, 10.095], [7.493, 2.953, 6.011], [3.176, 4.252, 13.422], [8.396, 7.266, 10.838], [10.146, 8.918, 9.82], [8.925, 2.439, 14.294], [9.209, 6.753, 8.377], [0.376, 6.528, 6.559], [5.028, 0.92, 8.628], [8.96, 9.465, 12.072], [9.854, 1.72, 9.042], [5.696, 10.062, 8.128], [9.309, 6.097, 6.929], [1.32, 4.409, 7.54], [1.835, 3.369, 13.286], [7.34, 10.182, 23.015], [5.672, 9.998, 17.273], [2.086, 2.446, 24.78], [5.59, 3.818, 23.305], [0.216, 8.776, 19.195], [0.232, 0.77, 19.108], [3.842, 6.402, 24.408], [2.073, 8.796, 21.096], [2.09, 3.816, 23.308], [5.585, 10.102, 19.224], [9.089, 9.068, 23.308], [5.603, 1.08, 20.806], [5.592, 5.256, 24.831], [7.336, 2.148, 20.662], [0.348, 7.442, 20.681], [7.338, 7.656, 22.824], [0.342, 6.403, 24.408], [0.337, 7.655, 22.823], [9.09, 7.698, 24.781], [5.613, 8.797, 21.096], [2.066, 10.054, 19.296], [5.592, 0.006, 24.831], [2.081, 4.853, 19.578], [3.808, 0.778, 19.074], [9.073, 6.301, 20.96], [7.308, 6.01, 19.116], [2.087, 7.696, 24.783], [2.018, 9.922, 17.293], [2.089, 9.067, 23.309], [7.342, 6.403, 24.407], [3.834, 7.655, 22.824], [7.329, 3.56, 19.176], [0.34, 1.154, 24.406], [0.34, 10.181, 23.017], [0.348, 2.155, 20.653], [5.587, 6.277, 20.997], [2.064, 1.061, 20.841], [9.092, 3.595, 21.144], [0.336, 2.405, 22.821], [3.852, 5.995, 19.144], [0.337, 5.998, 19.155], [9.098, 4.858, 19.58], [7.312, 7.449, 20.695], [9.09, 0.006, 24.831], [3.833, 2.405, 22.822], [5.574, 4.846, 19.612], [0.342, 4.932, 23.018], [2.09, 0.005, 24.832], [2.085, 3.585, 21.149], [5.587, 2.448, 24.777], [2.094, 6.286, 20.967], [3.845, 7.465, 20.68], [2.093, 5.255, 24.833], [3.84, 1.154, 24.406], [9.087, 2.448, 24.777], [3.84, 4.931, 23.018], [5.588, 7.697, 24.779], [9.09, 3.819, 23.305], [7.449, 8.761, 19.167], [7.341, 1.154, 24.404], [3.839, 10.181, 23.018], [9.095, 1.058, 21.052], [3.839, 3.537, 19.162], [5.589, 9.069, 23.307], [3.831, 2.113, 20.641], [7.335, 2.407, 22.821], [5.588, 3.58, 21.166], [9.092, 10.106, 19.634], [9.091, 5.256, 24.831], [9.072, 8.809, 21.208], [7.341, 4.934, 23.015], [3.846, 8.76, 19.164], [1.907, 1.774, 13.726], [7.094, 2.306, 16.45], [9.716, 7.324, 15.732], [3.834, 8.59, 16.512], [1.55, 6.154, 15.933], [6.738, 0.994, 12.953], [0.343, 3.555, 19.164], [10.37, 9.795, 16.389], [3.046, 2.086, 16.568], [7.469, 0.785, 19.108], [7.204, 4.472, 10.296], [7.042, 7.808, 16.868]]}, "structure_after_r2SCAN": {"cell_angstrom": [10.5, 10.5, 30.0], "elements": "Si O O Si Si O O O O Si O O O Si O Si O Si O O O O Si O Si Si Si Si O O Si O O O Si Si Si Si O O O O Si O O O Si O O O O O O O O Si O O O O O O O O O Si O Si O Si O Si O O O Hf O O Hf O Hf Hf Hf O O Hf Hf O Hf O O O Hf O Hf O O O O O Hf Hf O O Hf O Hf O O O O O O Hf Hf O O Hf O O O O O Hf O Hf O O O Hf O Hf O O O Hf Hf O O Hf O O O O O Cs O Tl Tl Cs O Tl Cs O Cs Tl", "tags": "011110101110101011011100011100110011010010000101001111111101111000100001212211212121211222211211112122212211112111122122121122222212211212112121111111111111", "positions_angstrom": [[6.169, 8.598, 8.549], [0.558, 0.356, 11.706], [9.983, 3.215, 9.736], [9.84, 10.137, 10.953], [9.08, 6.869, 14.394], [3.147, 6.063, 6.79], [1.384, 3.226, 11.677], [7.966, 6.501, 6.046], [5.514, 7.808, 9.924], [8.675, 7.908, 12.322], [8.844, 5.257, 14.423], [3.481, 0.656, 8.209], [5.702, 3.843, 13.891], [1.668, 5.991, 7.48], [7.72, 7.578, 13.599], [1.436, 3.488, 6.18], [2.313, 9.739, 13.248], [1.93, 0.619, 12.559], [7.749, 8.847, 8.74], [0.664, 4.096, 14.102], [5.154, 1.281, 10.183], [1.693, 7.835, 11.469], [9.06, 3.06, 6.526], [9.16, 4.525, 7.17], [2.323, 1.757, 8.397], [0.103, 3.985, 11.054], [4.739, 4.419, 12.818], [1.869, 6.521, 10.556], [2.502, 4.258, 5.167], [5.231, 5.897, 5.39], [8.89, 7.929, 9.443], [9.985, 7.238, 13.012], [0.892, 1.212, 8.918], [1.892, 6.64, 8.959], [4.684, 7.037, 11.199], [9.526, 3.898, 13.84], [6.396, 6.218, 6.533], [2.613, 8.18, 12.838], [6.425, 4.864, 7.471], [9.197, 1.808, 7.56], [2.426, 7.21, 14.041], [5.918, 7.503, 7.389], [6.14, 3.351, 6.894], [2.119, 2.193, 6.844], [5.834, 2.175, 7.963], [3.026, 2.778, 9.458], [3.899, 4.96, 5.817], [3.428, 6.1, 10.712], [10.445, 3.09, 5.586], [4.702, 3.563, 6.144], [4.142, 8.212, 12.161], [3.079, 1.086, 11.525], [0.644, 5.473, 10.759], [9.423, 4.008, 12.155], [5.369, 5.838, 12.113], [3.905, 2.204, 10.737], [4.608, 3.411, 11.484], [9.057, 0.77, 10.059], [7.493, 2.953, 6.011], [3.154, 4.321, 13.336], [8.349, 7.259, 10.836], [10.114, 8.923, 9.862], [8.928, 2.579, 14.408], [9.209, 6.753, 8.377], [0.376, 6.528, 6.559], [5.028, 0.92, 8.628], [8.797, 9.52, 12.032], [9.854, 1.72, 9.042], [5.696, 10.062, 8.128], [9.309, 6.097, 6.929], [1.32, 4.409, 7.54], [1.832, 3.405, 13.249], [7.07, 12.012, 22.985], [5.374, 11.673, 17.284], [1.816, 4.276, 24.751], [5.32, 5.648, 23.276], [-0.044, 10.594, 19.162], [-0.046, 2.585, 19.083], [3.572, 8.231, 24.378], [1.798, 10.619, 21.067], [1.82, 5.646, 23.278], [5.319, 11.894, 19.262], [8.819, 10.898, 23.278], [5.337, 2.893, 20.81], [5.323, 7.086, 24.802], [7.061, 3.977, 20.653], [0.08, 9.251, 20.657], [7.068, 9.486, 22.794], [0.072, 8.233, 24.378], [0.067, 9.485, 22.794], [8.82, 9.528, 24.752], [5.351, 10.615, 21.044], [1.798, 11.891, 19.32], [5.322, 1.836, 24.801], [1.814, 6.664, 19.539], [3.566, 2.568, 19.094], [8.8, 8.11, 20.909], [7.024, 7.841, 19.054], [1.817, 9.526, 24.754], [1.82, 11.729, 17.282], [1.819, 10.897, 23.28], [7.072, 8.233, 24.378], [3.565, 9.485, 22.795], [7.055, 5.373, 19.145], [0.07, 2.984, 24.376], [0.07, 12.011, 22.988], [0.07, 3.986, 20.632], [5.325, 8.086, 20.966], [1.792, 2.887, 20.814], [8.817, 5.416, 21.103], [0.066, 4.234, 22.792], [3.588, 7.811, 19.116], [0.079, 7.828, 19.127], [8.834, 6.67, 19.528], [7.05, 9.246, 20.676], [8.82, 1.836, 24.802], [3.563, 4.234, 22.792], [5.306, 6.656, 19.575], [0.072, 6.762, 22.989], [1.821, 1.835, 24.802], [1.82, 5.402, 21.107], [5.317, 4.278, 24.747], [1.827, 8.098, 20.935], [3.571, 9.253, 20.667], [1.823, 7.085, 24.803], [3.57, 2.984, 24.376], [8.817, 4.278, 24.748], [3.57, 6.761, 22.988], [5.318, 9.527, 24.75], [8.82, 5.648, 23.276], [7.218, 10.56, 19.142], [7.071, 2.984, 24.375], [3.569, 12.01, 22.988], [8.822, 2.881, 21.038], [3.59, 5.337, 19.12], [5.319, 10.898, 23.277], [3.57, 3.945, 20.628], [7.065, 4.237, 22.791], [5.317, 5.396, 21.131], [8.826, 11.932, 19.645], [8.821, 7.086, 24.802], [8.813, 10.618, 21.181], [7.071, 6.763, 22.986], [3.554, 10.551, 19.154], [1.929, 1.814, 13.682], [7.151, 3.848, 16.494], [9.596, 7.471, 15.739], [3.547, 10.169, 16.694], [1.477, 7.185, 16.176], [6.602, 1.036, 13.698], [0.059, 5.379, 19.147], [10.287, 11.174, 16.496], [3.354, 3.601, 16.48], [7.178, 2.577, 19.111], [7.183, 4.353, 10.354], [6.952, 9.587, 16.944]]}, "run_times": ["melt and quench of 2 cells with the learned potential PET-MAD, 64 runs (156 atoms): 1,880 to 4,487 s each on 4 vCPUs (AMD EPYC, Intel Xeon).", "r²SCAN relaxation, 124 runs (156 atoms): 123 to 1,184 s each on 16 vCPUs (AMD EPYC, Intel Xeon).", "HSE06 single point, 4 runs (156 atoms): 455 to 1,571 s each on 16 vCPUs (AMD EPYC, Intel Xeon)."]}